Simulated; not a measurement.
{"formula": "Sn(BF4)2", "space_group": "C2/m", "property": "Mössbauer parameters", "of": {"nucleus": "119Sn"}, "method": {"name": "r²SCAN+rVV10", "program": "dft", "known_error": "In our tests its isomer shifts missed 27 measured ones by 0.12 mm/s on average, and its splittings were typically a quarter off, and too large for tin(II)."}, "notes": ["The parameters are for atoms at rest. Velocities are for the γ ray of 23.87 keV. The splitting has the sign of eQVzz, for the excited level's tabulated quadrupole moment Q of −132 mb (Stone, IAEA, INDC(NDS)-0833, 2021).", "The isomer shift is against CaSnO₃ or SnO₂, from the density at the nucleus by a straight line that is fitted to the measured shifts of 27 sites. How well it ranks similar crystals hasn't been tested.", "Spin–orbit coupling is left out, which can move the gradients at and beside Sn. In our tests it moved some heavy elements' by next to nothing, and Bi's in Bi₂Se₃ by over half.", "The remaining notes are on the crystal's structure and ground state.", "The gap of a halide in r²SCAN+rVV10 is typically 25 to 35% too narrow, by our tests."], "values": {"sites": {"Sn": {"isomer_shift_mm_per_s": 4.81, "quadrupole_splitting_mm_per_s": 0.47, "Vzz_1e21_V_per_m2": -5.57, "asymmetry": 0.38, "Vzz_axis": "at 49° to its shortest bond (to F)"}}}, "structure": {"cell": {"a": 9.381, "b": 4.92, "c": 6.024, "beta": 113.25}, "sites": [["Sn", "2a", 0, 0, 0], ["B", "4i", 0.2057, 0, 0.6922], ["F", "4i", 0.1634, 0, 0.4424], ["F", "4i", 0.3686, 0, 0.8103], ["F", "8j", 0.1459, 0.2293, 0.7634]], "relaxed_in": "r²SCAN+rVV10", "starting_structure": "a calculated one from the Alexandria database"}, "ground_state": {"method": "r²SCAN+rVV10", "program": "dft", "energy_above_hull_meV_per_atom": 0, "magnetic_order": "none"}, "notes_on_the_results": {"notes": ["By Löwdin's projections, Sn's valence shell holds 1.95 s and 0.74 p electrons, of which the p orbital along the axis of Vzz holds 0.28 electrons, and the two across it 0.23 each on average. These counts move charge from anions to cations, so they compare only between sites with like neighbours, and to about 0.03 electron. In our tests an imbalance of under 0.2 electron followed the gradient poorly. In a few test crystals an s electron was worth about +3.6 mm/s of shift, and a p electron −0.4."]}, "run_times": {"this_property": ["r²SCAN+rVV10 single point with electric field gradients (11 atoms, 360 k-points): 7 s on 16 vCPUs (AMD EPYC).", "r²SCAN+rVV10 single point (11 atoms, 360 k-points): 6 s on 16 vCPUs (AMD EPYC).", "Together these used 3.5 vCPU-minutes."]}}